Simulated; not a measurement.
{"material": "amorphous SiO₂/largely crystalline HfO₂ with an oxide layer of 50% B and 50% Ce", "family": "dipole layers between amorphous silica and largely crystalline hafnia", "design": {"dopant": "B", "codopant": "Ce", "share": 50}, "added_cations_1e14_per_cm2": {"B": 3.63, "Ce": 3.63}, "method": "Learned potentials made this structure. NEP89 quenched the two films, and PET-MAD relaxed them, and then, with every mass set to 25 u, melted the middle of the stack at 5000 K, held it at 3200 K for 4.5 ps, cooled it to 1400 K in 9 ps and then to 100 K, and relaxed it. r²SCAN at 500 eV (PAW, Γ point, dipole correction) then relaxed it for up to 12 steps, towards 0.12 eV/Å. Atoms tagged 0 stayed where the potentials put them, and those tagged 2 moved as one body. The undoped stacks' and crystalline oxides' values were calculated beforehand in the DFT code, with the same PAW files. A threshold shift is the vacuum step of a blank, which is the same stack with a layer of HfO₂, less this stack's.", "check_against_measurements": "This method missed its check: for six elements, differences between mean shifts were 0.32 V off, where 0.25 was allowed and predicting no change gives 0.44. That supports a large change's direction, and not its size. The other quantities are unchecked. No measured shift was compared for B. No measured shift was compared for Ce.", "limits": "There is no silicon channel, gate metal or fixed charge, and the layer was put at the interface by hand. The potentials have no explicit long-range electrostatics. PET-MAD's energies favour large dipoles more than r²SCAN's do, so it probably exaggerates differences between layers. The slab's free faces can set its gap. The melt's height is fixed by an assumed volume for each oxide, which the added thickness mostly repeats.", "note": "This is one small glass. Its step scatters from glass to glass by 0.6 to 1.2 V, depending on the layer, so only the mean of many is a prediction. A state's shares are as the DFT code divides it among the atoms, and another division would give other shares.", "zero_of_the_shifts": "The blank only adds HfO₂ to HfO₂, which should shift nothing, yet its vacuum step lies 0.26 ± 0.05 V from that of the stack with no layer, for an unknown cause. So the zero of these shifts is unsure by about that much, and those from the blank were mostly more negative than the measured ones.", "threshold_shift_of_all_cells_V": {"mean": -0.518, "standard_error": 0.064, "cells": 124, "mean_from_the_stack_with_no_layer": -0.257}, "r2SCAN": {"vacuum_step_hafnia_less_silica_eV": 0.088, "slab_gap_eV": 0.437, "highest_filled_state_shares": {"O": 0.96, "Si": 0.0, "Hf": 0.04, "B": 0.0, "Ce": 0.0}, "lowest_empty_state_shares": {"O": 0.03, "Si": 0.0, "Hf": 0.0, "B": 0.0, "Ce": 0.97}, "threshold_shift_V": -1.706, "largest_force_left_eV_per_angstrom": 0.116, "dopants": {"B": {"effective_coordination_number": 3.16, "oxygen_bond_angstrom": 1.395, "share_of_its_oxygens_on_Si": 0.31, "share_of_its_oxygens_on_Hf": 0.85}, "Ce": {"effective_coordination_number": 4.97, "oxygen_bond_angstrom": 2.223, "share_of_its_oxygens_on_Si": 0.61, "share_of_its_oxygens_on_Hf": 0.5}}, "Si_O_Si_bridges": 38, "oxygens_on_one_Si": 21, "O_O_bonds": 0}, "structure_from_the_learned_potentials": {"cell_angstrom": [10.5, 10.5, 30.0], "elements": "O O O O O O Si Si O Si Si O Si Si O O O Si O O O O O Si O Si O O O O O O Si O O Si Si Si O Si O O O O Si O O O Si O O Si Si Si O Si O O O Si O Si O O O Si O O O Si O O O Hf O Hf O O Hf O O O O O Hf Hf O O O O O O Hf O Hf O O O O Hf O O O O O O Hf Hf Hf Hf O O Hf O O O Hf Hf O O O Hf O O O Hf Hf Hf O Hf O O O Hf Hf O O Hf O O O O O Hf O B B O O Ce O O O Ce Ce O Ce B O O B O O O O O", "tags": "0100101101011100000011111000011001011101100101010000111000100011111111112112211222121222121121121111222111121211222221222121222221211211121121111111111111111111111111", "positions_angstrom": [[6.141, 8.973, 7.699], [9.214, 10.049, 13.931], [9.391, 1.949, 9.459], [10.166, 5.298, 6.653], [0.884, 7.711, 10.27], [6.963, 2.756, 8.812], [8.352, 3.198, 9.564], [0.093, 9.347, 13.475], [1.742, 6.793, 5.881], [4.869, 8.644, 10.67], [8.683, 5.002, 7.259], [8.67, 0.255, 11.508], [8.046, 0.212, 13.017], [5.696, 7.47, 17.491], [5.403, 3.307, 6.854], [3.148, 7.397, 8.058], [1.824, 9.548, 8.382], [3.17, 6.574, 6.653], [3.683, 3.306, 8.832], [4.172, 9.455, 9.449], [6.486, 8.404, 10.671], [7.752, 1.774, 13.4], [8.858, 7.238, 10.709], [3.327, 3.38, 10.409], [4.303, 7.092, 10.609], [0.199, 6.823, 6.404], [8.494, 9.266, 6.975], [4.538, 7.1, 5.925], [6.724, 8.22, 5.404], [3.587, 2.099, 11.325], [7.801, 4.602, 15.831], [7.877, 6.436, 7.038], [0.592, 8.653, 8.969], [1.859, 4.004, 10.655], [10.077, 9.801, 9.453], [9.018, 0.404, 9.945], [10.34, 7.117, 11.366], [5.053, 9.772, 13.499], [7.638, 0.006, 9.214], [7.386, 7.23, 11.363], [5.129, 8.357, 14.443], [3.407, 5.007, 6.905], [8.854, 4.558, 8.833], [0.114, 5.576, 11.771], [5.357, 8.448, 6.342], [0.948, 8.982, 14.853], [4.016, 9.436, 6.684], [5.229, 3.201, 14.38], [8.147, 7.855, 6.193], [7.968, 3.675, 6.574], [6.979, 1.038, 6.866], [7.304, 10.127, 7.687], [1.128, 4.362, 12.078], [5.152, 5.764, 10.28], [3.418, 9.978, 14.147], [4.506, 4.257, 7.821], [0.11, 7.644, 7.806], [5.345, 5.358, 8.734], [7.451, 7.237, 12.963], [3.329, 9.028, 8.133], [9.567, 7.525, 5.425], [6.842, 2.643, 7.202], [7.979, 3.349, 11.097], [6.704, 9.87, 13.215], [4.474, 9.466, 11.977], [5.455, 1.601, 17.483], [4.465, 4.462, 11.0], [6.972, 6.911, 16.715], [6.617, 5.835, 10.936], [8.49, 1.592, 17.527], [10.344, 7.959, 12.732], [8.927, 1.734, 15.999], [10.461, 3.859, 24.594], [3.161, 8.102, 15.04], [1.858, 10.172, 19.139], [10.459, 0.05, 23.069], [5.21, 9.431, 22.781], [5.676, 3.152, 17.842], [5.26, 6.982, 20.597], [5.209, 6.709, 22.582], [5.21, 4.18, 22.772], [6.958, 3.86, 24.592], [4.243, 8.653, 20.195], [8.709, 9.435, 22.776], [3.501, 9.356, 18.497], [6.959, 5.298, 23.062], [10.462, 6.666, 24.534], [10.457, 1.416, 24.546], [5.246, 1.316, 15.876], [1.709, 9.43, 22.777], [2.421, 7.419, 18.721], [5.332, 6.24, 18.587], [1.709, 7.957, 24.166], [10.035, 0.356, 20.993], [1.366, 2.586, 16.555], [8.71, 4.185, 22.78], [5.915, 8.933, 18.108], [0.956, 10.355, 12.56], [5.08, 5.215, 16.181], [3.077, 5.798, 17.658], [5.217, 1.459, 22.585], [8.71, 6.712, 22.579], [3.456, 9.106, 24.596], [4.357, 0.708, 18.22], [2.665, 7.322, 13.205], [4.431, 5.74, 13.584], [3.6, 4.361, 15.045], [1.71, 2.711, 24.17], [7.406, 9.763, 19.218], [5.209, 7.959, 24.169], [8.534, 5.486, 18.844], [0.272, 3.862, 15.583], [10.462, 5.296, 23.063], [3.46, 6.663, 24.538], [1.714, 6.707, 22.58], [10.458, 9.107, 24.593], [3.459, 0.044, 23.068], [9.916, 3.9, 19.328], [6.959, 6.666, 24.537], [6.96, 9.108, 24.594], [8.711, 1.464, 22.585], [1.608, 6.46, 20.352], [1.711, 4.178, 22.776], [1.108, 0.716, 15.739], [3.461, 3.857, 24.593], [3.46, 5.296, 23.063], [8.709, 7.962, 24.164], [5.211, 2.712, 24.167], [3.462, 1.415, 24.537], [6.969, 4.697, 17.588], [1.706, 1.457, 22.588], [8.339, 3.123, 18.092], [4.198, 7.708, 16.894], [6.96, 0.05, 23.07], [8.617, 6.861, 20.391], [9.195, 0.382, 18.377], [2.937, 3.826, 16.942], [8.71, 2.712, 24.171], [7.602, 0.568, 20.757], [6.984, 8.215, 20.525], [6.964, 1.417, 24.545], [2.355, 9.329, 16.587], [2.548, 6.14, 15.752], [0.044, 9.69, 19.514], [2.375, 4.921, 13.058], [8.841, 1.332, 21.094], [1.418, 9.929, 15.802], [6.943, 5.714, 20.962], [0.181, 7.933, 20.51], [9.111, 3.307, 14.486], [7.37, 4.494, 13.344], [6.956, 0.903, 17.754], [8.876, 8.463, 18.944], [2.431, 1.237, 13.082], [6.268, 3.163, 12.273], [0.5, 3.08, 12.793], [6.515, 6.209, 14.571], [3.155, 6.099, 13.148], [0.464, 2.59, 18.259], [2.677, 2.572, 14.712], [5.167, 1.851, 14.653], [1.454, 5.112, 18.833], [5.024, 1.08, 13.516], [9.18, 2.558, 20.516], [3.507, 5.821, 20.873], [10.324, 5.364, 20.872]]}, "structure_after_r2SCAN": {"cell_angstrom": [10.5, 10.5, 30.0], "elements": "O O O O O O Si Si O Si Si O Si Si O O O Si O O O O O Si O Si O O O O O O Si O O Si Si Si O Si O O O O Si O O O Si O O Si Si Si O Si O O O Si O Si O O O Si O O O Si O O O Hf O Hf O O Hf O O O O O Hf Hf O O O O O O Hf O Hf O O O O Hf O O O O O O Hf Hf Hf Hf O O Hf O O O Hf Hf O O O Hf O O O Hf Hf Hf O Hf O O O Hf Hf O O Hf O O O O O Hf O B B O O Ce O O O Ce Ce O Ce B O O B O O O O O", "tags": "0100101101011100000011111000011001011101100101010000111000100011111111112112211222121222121121121111222111121211222221222121222221211211121121111111111111111111111111", "positions_angstrom": [[6.141, 8.973, 7.699], [9.292, 10.2, 13.986], [9.391, 1.949, 9.459], [10.166, 5.298, 6.653], [0.949, 7.761, 10.286], [6.963, 2.756, 8.812], [8.352, 3.198, 9.563], [0.209, 9.56, 13.545], [1.742, 6.793, 5.881], [4.925, 8.711, 10.688], [8.683, 5.002, 7.259], [8.738, 0.327, 11.522], [8.158, 0.391, 13.048], [5.849, 7.837, 17.643], [5.403, 3.307, 6.854], [3.148, 7.397, 8.058], [1.824, 9.548, 8.382], [3.17, 6.574, 6.653], [3.683, 3.306, 8.832], [4.172, 9.455, 9.449], [6.545, 8.47, 10.634], [7.942, 1.962, 13.441], [8.954, 7.321, 10.79], [3.394, 3.456, 10.436], [4.383, 7.138, 10.644], [0.199, 6.823, 6.404], [8.494, 9.266, 6.975], [4.538, 7.1, 5.925], [6.724, 8.22, 5.404], [3.578, 2.19, 11.388], [8.035, 4.979, 15.949], [7.877, 6.436, 7.038], [0.592, 8.653, 8.969], [1.98, 4.197, 10.728], [10.077, 9.801, 9.453], [9.025, 0.41, 9.944], [10.439, 7.254, 11.453], [5.15, 9.976, 13.51], [7.638, 0.006, 9.214], [7.45, 7.328, 11.369], [5.257, 8.608, 14.517], [3.407, 5.007, 6.905], [8.854, 4.558, 8.833], [0.242, 5.739, 11.938], [5.357, 8.448, 6.342], [1.066, 9.243, 14.933], [4.016, 9.436, 6.684], [5.39, 3.404, 14.536], [8.147, 7.855, 6.193], [7.968, 3.675, 6.574], [6.979, 1.038, 6.866], [7.304, 10.127, 7.687], [1.306, 4.553, 12.183], [5.232, 5.812, 10.282], [3.515, 10.192, 14.147], [4.506, 4.257, 7.821], [0.11, 7.644, 7.806], [5.345, 5.358, 8.734], [7.493, 7.421, 12.966], [3.329, 9.028, 8.133], [9.567, 7.525, 5.425], [6.842, 2.643, 7.202], [7.974, 3.405, 11.089], [6.793, 10.092, 13.205], [4.604, 9.583, 11.988], [5.57, 1.944, 17.608], [4.589, 4.49, 11.007], [7.11, 7.268, 16.842], [6.701, 5.916, 10.939], [8.564, 1.95, 17.719], [10.489, 8.175, 12.77], [8.883, 2.014, 16.15], [10.621, 4.347, 24.785], [3.305, 8.35, 15.164], [1.954, 10.579, 19.166], [10.619, 0.538, 23.26], [5.37, 9.92, 22.972], [5.828, 3.509, 17.867], [5.401, 7.396, 20.78], [5.369, 7.198, 22.773], [5.37, 4.668, 22.963], [7.118, 4.348, 24.782], [4.337, 9.052, 20.323], [8.869, 9.923, 22.967], [3.606, 9.722, 18.623], [7.12, 5.786, 23.253], [10.622, 7.154, 24.725], [10.617, 1.904, 24.736], [5.424, 1.522, 16.01], [1.869, 9.918, 22.968], [2.551, 7.796, 18.844], [5.48, 6.597, 18.728], [1.869, 8.446, 24.357], [10.205, 0.826, 21.175], [1.591, 2.814, 16.78], [8.87, 4.673, 22.971], [6.057, 9.29, 18.283], [1.033, 10.633, 12.673], [5.34, 5.51, 16.248], [3.192, 6.138, 17.876], [5.377, 1.947, 22.776], [8.87, 7.2, 22.77], [3.617, 9.594, 24.787], [4.415, 1.115, 18.332], [2.83, 7.505, 13.342], [4.616, 5.932, 13.692], [3.793, 4.621, 15.245], [1.87, 3.199, 24.361], [7.518, 10.162, 19.452], [5.369, 8.447, 24.36], [8.669, 5.876, 19.007], [0.452, 3.983, 15.731], [10.622, 5.784, 23.254], [3.62, 7.151, 24.729], [1.874, 7.195, 22.771], [10.618, 9.595, 24.784], [3.62, 0.532, 23.259], [10.078, 4.319, 19.495], [7.119, 7.154, 24.728], [7.12, 9.596, 24.785], [8.871, 1.952, 22.776], [1.752, 6.906, 20.552], [1.872, 4.666, 22.967], [1.187, 0.988, 15.859], [3.621, 4.345, 24.784], [3.621, 5.784, 23.254], [8.869, 8.45, 24.355], [5.371, 3.2, 24.358], [3.622, 1.903, 24.728], [7.148, 5.065, 17.714], [1.866, 1.946, 22.778], [8.502, 3.503, 18.225], [4.366, 8.038, 17.003], [7.12, 0.538, 23.26], [8.76, 7.273, 20.588], [9.316, 0.779, 18.557], [3.105, 4.152, 17.125], [8.87, 3.2, 24.362], [7.767, 1.01, 20.947], [7.102, 8.652, 20.748], [7.124, 1.905, 24.736], [2.497, 9.629, 16.652], [2.749, 6.409, 15.908], [0.17, 10.129, 19.708], [2.565, 5.107, 13.133], [8.999, 1.784, 21.29], [1.53, 10.2, 15.885], [7.091, 6.161, 21.129], [0.37, 8.39, 20.694], [9.232, 3.538, 14.675], [7.53, 4.678, 13.468], [7.045, 1.28, 18.007], [9.005, 8.879, 19.184], [2.501, 1.508, 13.256], [6.392, 3.369, 12.434], [0.714, 3.265, 12.93], [6.678, 6.501, 14.702], [3.336, 6.289, 13.26], [0.629, 2.99, 18.419], [2.889, 2.809, 14.914], [5.3, 2.049, 14.786], [1.603, 5.504, 19.028], [5.147, 1.298, 13.629], [9.323, 3.004, 20.675], [3.655, 6.269, 21.045], [10.468, 5.824, 21.032]]}, "run_times": ["melt and quench of 2 cells with the learned potential PET-MAD, 64 runs (166 atoms): 3,548 to 6,232 s each on 4 vCPUs (AMD EPYC, Intel Xeon).", "r²SCAN relaxation, 127 runs (166 atoms): 503 to 9,206 s each on 16 vCPUs (AMD EPYC, Intel Xeon).", "HSE06 single point, 4 runs (166 atoms): 653 to 1,732 s each on 16 vCPUs (AMD EPYC, Intel Xeon)."]}